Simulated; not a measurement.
{"property": "core-level binding energies and their shifts (XPS)", "surface": "amorphous Al₂O₃ with 7.2 OH per nm²", "species": "HfBr4 (hafnium tetrabromide), adsorbed whole. Its Hf is bonded to 3 O of the surface; 1 of its Br is bonded to 1 Al of the surface. It accepts 1 hydrogen bond. Within the slab 1 O–H bond opened and 1 O–H bond formed.", "structure_from": "r²SCAN+rVV10 in our DFT code relaxed it, after a search with a learned potential. It's the lowest structure found in which the adsorbate stays whole, and its reactions, which may lead lower, weren't searched for. In that functional it lies at -2.47 eV from the clean slab and the free adsorbate.", "series": ["Core levels after adsorption of compounds of Hf on amorphous Al₂O₃ with 7.2 OH per nm², changing the ligands", "Core levels after adsorption of the compounds MBr4 on amorphous Al₂O₃ with 7.2 OH per nm², changing the central atom M", "Core levels after adsorption of HfBr4 on hydroxylated amorphous oxides, changing the oxide"], "slab": "The slab was cut from a glass that the learned potential PET-MAD-S 1.6 quenched from the melt, and that r²SCAN+rVV10 relaxed to zero stress. Its lower part is held, and carries three split water molecules. That potential placed the water, and annealed the slab, and r²SCAN+rVV10 then chose among several forms. Here its cell has 36 Al, 61 O, 14 H, Hf and 4 Br in all, on 1.11 nm², which makes 0.90 of the added species per nm². This is one patch of 1.1 nm² of one glass, whose sites differ from each other and from other patches'. The clean face is metastable, as a rearranged form of a slab of 111 atoms lies about 1.0 eV lower in r²SCAN+rVV10.", "definition": "A binding energy is the energy that takes one electron out of that atom's core shell, with the other electrons relaxed and the nuclei held, as in the main line of an X-ray photoelectron spectrum (XPS). It counts from the clean face's vacuum level, with the substrate's own lines held where they are on the clean face, as spectra are aligned in practice. A measured spectrum counts from the sample's Fermi level, and so lies several eV lower, so it's the distances between the lines here, the substrate's included, that compare with one. A shift is this line less the other, so that a positive one is a higher binding energy. Its initial-state part is the change in the depth of the shell's Kohn–Sham level without a hole, and its final-state part is the rest, which is negative where the hole is better screened. Satellites, multiplets and vibrations are left out.", "method": "Plane-wave PAW DFT in VASP 6.6.1, in r²SCAN, HSE06 and PBEsol, all on that one structure, with a cutoff of 450 eV, real-space projectors, Gaussian smearing of 0.05 eV, the Γ point, and the Coulomb kernel cut off across the vacuum. The PAW files are Al_GW, O, H, Hf_sv_GW and Br_GW. Each energy is the difference of two self-consistent total energies, with and without the hole (ΔSCF). The hole is spherical and has no spin, and the rest of the core is frozen. The runs have no spin. The electron leaves the slab. Our own classical correction turns the thin slab, with a hole in every cell, into a thick solid with one hole. It treats the hole as a charge in a layered dielectric (after Komsa and Pasquarello, Phys. Rev. Lett. 110, 095505, 2013), whose permittivity is the slab's own answer to a field in r²SCAN. With a hole the bands' fillings are held, with few or no empty bands, so VASP's warnings of too few bands and of their order are expected. The energy is minimised until a step gains under 3 meV, or for at most 16 steps (twice, if those still gain over 30), in PBEsol from the ground state's orbitals, and then in each other functional from the last one's. That aims at the state which grows out of the ground state, though where the hole pulls an empty level down, electrons can drift into it. Charges are Bader's, from critic2, and count the hole's own. They're only a rough guide to a shift, since a hole makes its atom's basin swell, and the border between two atoms of one element moves easily. So a species' gain of Bader electrons overstates what the hole draws from the slab, most of all where its atom is bonded to the surface. A bond here is a distance within about 0.4 Å of the sum of two covalent radii.", "scale": "The calculation gives only differences, so each functional is made to match one measured line of each element, which no shift depends on: Hf 4f7/2 at 14.2 eV from the Fermi level in hafnium (as given by the X-Ray Data Booklet), with HSE06 made to match r²SCAN on HfCl4 gas instead; Br 3d5/2 at 77.36 eV in HBr gas (as given by Beach, 1985); O 1s at 539.9 eV in H2O gas (as given by Ozaki et al., 2016); Al 2p3/2 at 72.7 eV from the Fermi level in aluminium (as given by Preobrajenski et al., 2021), with HSE06 made to match r²SCAN on AlCl3 gas instead. ", "known_errors": "Our lab check was on OH, water and small molecules on oxides, half of them on TiO₂. r²SCAN missed 14 measured shifts between two lines of one element in one sample by 0.30 eV on average, or 11% of their mean size (HSE06 by 0.31 eV and PBEsol by 0.29 eV), and by 1.1 at most, and had the right sign in 14 of the 14 of 0.2 eV or more. It missed 4 distances between lines of unlike elements by 0.34 eV on average, or 0.16% (HSE06 by 0.26 eV and PBEsol by 0.53 eV), and by 0.5 at most. That met our own marks. It had no case like this one, with such a species on this sort of substrate, so these values' errors may be larger. A transition metal's own line in a compound is less sure: r²SCAN missed 6 measured shifts of Ti, Cr, Fe and Co between gases by 0.45 eV on average, or 18% (HSE06 by 0.30 eV). The scale of Hf and Al is set in a metallic crystal, and carries over to other materials less well. On such scales r²SCAN's binding energies of gases were off from measurements by -0.1 to +0.1 eV for Sn, -1.2 to -0.3 eV for Ti, -1.1 to -0.3 eV for Cr, +0.3 to +0.4 eV for Fe and +0.2 to +0.9 eV for Co (at most 0.3%), and no other element was tested. A distance between such a line and another element's has that error too, and shifts between like compounds should be surer. On the molecules by which we chose the PAW files, r²SCAN's shifts differed on average from those of all-electron PySCF, whose whole core relaxes, by 0.04 eV for Hf (2%; 3 molecules; 0.25 eV in the final-state part alone), 0.08 eV for Br (3%; 4 molecules; 0.01 eV in the final-state part alone), 0.03 eV for O (2%; 8 molecules; 0.05 eV in the final-state part alone) and 0.15 eV for Al (6%; 6 molecules; 0.09 eV in the final-state part alone). In tests on a few insulators and semiconductors, a line moved by 0.03 eV on average and 0.16 at most with the holes twice as far apart, at the same coverage (21 holes, in PBEsol); by 0.03 eV on average and 0.10 at most with a thicker slab (9 holes, in PBEsol); by 0.01 eV on average and 0.08 at most with a finer k-mesh (15 holes, in PBEsol); by 0.03 eV on average and 0.13 at most with a cutoff of 600 eV and exact projectors (9 holes, in r²SCAN). Between our thin slabs of one compound, the distance of the substrate's own lines from each other varies by up to about 0.4 eV (0.7 in SrTiO₃). No shift of a surface species from a free molecule was checked against measurements, and such a one also has the error of the face's vacuum level. The lines are for this coverage, and include the field of the species in the other cells. In three PBEsol tests outside metals, a quarter of the coverage moved a line by 0.14 to 0.37 eV, or 14 to 27% of the species' change to the vacuum level. A line also depends on its structure: bonds 0.02 Å shorter moved one molecule's Hf 4f by 0.22 eV.", "not_calculated": "The lines of 2 further sorts of atom in or beside the species.", "substrate": {"about": "Its own lines are of a hole on one atom near the clean slab's middle, which is only 5 Å under its outermost atoms, moved by their initial-state shifts to the mean of that element's atoms there.", "binding_energy_eV": {"Al 2p3/2": {"r²SCAN": 79.2, "HSE06": 79.16, "PBEsol": 78.93}, "O 1s": {"r²SCAN": 536.03, "HSE06": 535.99, "PBEsol": 536.04}}, "standard_deviation_of_those_atoms'_levels_in_r²SCAN_eV": {"Al": 0.38, "O": 0.44}, "electronic_permittivity_in_the_slab's_middle_in_r²SCAN": 2.8, "change_of_the_vacuum_level_from_the_clean_face's_in_r²SCAN_eV": 1.58}, "lines": [{"line": "Hf 4f7/2", "atom": "Hf1", "which_is": "Hf in HfBr4, bonded to 4 Br, and to 3 O of the surface", "atoms_like_it_with_itself": 1, "bond_lengths_ang": {"Br": [2.54, 2.62, 2.64, 2.72], "surface O": [2.19, 2.35, 2.38]}, "height_over_the_clean_face's_outermost_heavy_atom_ang": 0.3, "binding_energy_eV": {"r²SCAN": 22.11, "HSE06": 22.13, "PBEsol": 21.67}, "shifts": [{"from": "free HfBr4's Hf bonded to 4 Br", "eV": {"r²SCAN": -1.77, "HSE06": -1.75, "PBEsol": -1.82}, "initial-state_part_in_r²SCAN_eV": -0.93, "final-state_part_in_r²SCAN_eV": -0.84}], "in_r²SCAN": {"bader_charge_without_and_with_the_hole_e": [2.42, 2.35], "species'_gain_of_bader_electrons_with_the_hole": 0.31, "correction_for_the_hole's_images_already_included_eV": 3.07}}, {"line": "Br 3d5/2", "atom": "Br2", "which_is": "Br in HfBr4, bonded to Hf, and to Al of the surface", "atoms_like_it_with_itself": 1, "bond_lengths_ang": {"Hf": [2.72], "surface Al": [2.55]}, "height_over_the_clean_face's_outermost_heavy_atom_ang": 0.5, "binding_energy_eV": {"r²SCAN": 73.81, "HSE06": 73.83, "PBEsol": 73.83}, "shifts": [{"from": "free HfBr4's Br bonded to Hf", "eV": {"r²SCAN": -2.37, "HSE06": -2.37, "PBEsol": -2.36}, "initial-state_part_in_r²SCAN_eV": -1.56, "final-state_part_in_r²SCAN_eV": -0.81}], "in_r²SCAN": {"bader_charge_without_and_with_the_hole_e": [-0.69, 0.04], "species'_gain_of_bader_electrons_with_the_hole": 0.15, "correction_for_the_hole's_images_already_included_eV": 3.02}}, {"line": "Br 3d5/2", "atom": "Br3", "which_is": "Br in HfBr4, bonded to Hf", "atoms_like_it_with_itself": 3, "bond_lengths_ang": {"Hf": [2.54]}, "height_over_the_clean_face's_outermost_heavy_atom_ang": 2.6, "binding_energy_eV": {"r²SCAN": 73.15, "HSE06": 73.17, "PBEsol": 73.23}, "shifts": [{"from": "free HfBr4's Br bonded to Hf", "eV": {"r²SCAN": -3.03, "HSE06": -3.03, "PBEsol": -2.95}, "initial-state_part_in_r²SCAN_eV": -2.18, "final-state_part_in_r²SCAN_eV": -0.85}], "in_r²SCAN": {"bader_charge_without_and_with_the_hole_e": [-0.58, 0.11], "species'_gain_of_bader_electrons_with_the_hole": 0.18, "range_of_the_like_atoms'_initial-state_shifts_from_this_one_eV": [-0.24, 0.34], "correction_for_the_hole's_images_already_included_eV": 3.22}}, {"line": "O 1s", "atom": "O4", "which_is": "surface O bonded to H and 2 Al, and to Hf of the species", "atoms_like_it_with_itself": 1, "bond_lengths_ang": {"H": [1.0], "Al": [1.88, 1.92], "species Hf": [2.38]}, "hydrogen_bonds": ["donated to O, 1.76 Å from the H"], "height_over_the_clean_face's_outermost_heavy_atom_ang": -1.3, "binding_energy_eV": {"r²SCAN": 537.31, "HSE06": 537.29, "PBEsol": 537.25}, "shifts": [{"from": "the substrate's own line", "eV": {"r²SCAN": 1.27, "HSE06": 1.3, "PBEsol": 1.21}, "initial-state_part_in_r²SCAN_eV": 1.16, "final-state_part_in_r²SCAN_eV": 0.11}], "in_r²SCAN": {"bader_charge_without_and_with_the_hole_e": [-1.55, -0.95], "correction_for_the_hole's_images_already_included_eV": 2.91}}, {"line": "Al 2p3/2", "atom": "Al5", "which_is": "surface Al bonded to 5 O, and to Br of the species", "atoms_like_it_with_itself": 1, "bond_lengths_ang": {"O": [1.84, 1.86, 1.88, 1.92, 2.05], "species Br": [2.55]}, "height_over_the_clean_face's_outermost_heavy_atom_ang": -2.0, "binding_energy_eV": {"r²SCAN": 79.72, "HSE06": 79.69, "PBEsol": 79.4}, "shifts": [{"from": "the substrate's own line", "eV": {"r²SCAN": 0.52, "HSE06": 0.53, "PBEsol": 0.46}, "initial-state_part_in_r²SCAN_eV": 0.67, "final-state_part_in_r²SCAN_eV": -0.15}], "in_r²SCAN": {"bader_charge_without_and_with_the_hole_e": [2.5, 2.85], "correction_for_the_hole's_images_already_included_eV": 2.86}}, {"line": "O 1s", "atom": "O6", "which_is": "surface O bonded to H and 2 Al", "atoms_like_it_with_itself": 1, "bond_lengths_ang": {"H": [0.99], "Al": [1.78, 1.79]}, "hydrogen_bonds": ["donated to O, 1.76 Å from the H"], "height_over_the_clean_face's_outermost_heavy_atom_ang": -2.6, "binding_energy_eV": {"r²SCAN": 537.81, "HSE06": 537.8, "PBEsol": 537.71}, "shifts": [{"from": "the substrate's own line", "eV": {"r²SCAN": 1.77, "HSE06": 1.8, "PBEsol": 1.67}, "initial-state_part_in_r²SCAN_eV": 1.23, "final-state_part_in_r²SCAN_eV": 0.54}], "in_r²SCAN": {"bader_charge_without_and_with_the_hole_e": [-1.54, -0.92], "correction_for_the_hole's_images_already_included_eV": 2.8}}, {"line": "O 1s", "atom": "O7", "which_is": "surface O bonded to 3 Al, and to Hf of the species", "atoms_like_it_with_itself": 1, "bond_lengths_ang": {"Al": [1.86, 1.86, 1.98], "species Hf": [2.35]}, "height_over_the_clean_face's_outermost_heavy_atom_ang": -1.7, "binding_energy_eV": {"r²SCAN": 535.93, "HSE06": 535.91, "PBEsol": 535.99}, "shifts": [{"from": "the substrate's own line", "eV": {"r²SCAN": -0.1, "HSE06": -0.08, "PBEsol": -0.05}, "initial-state_part_in_r²SCAN_eV": 0.17, "final-state_part_in_r²SCAN_eV": -0.27}], "in_r²SCAN": {"bader_charge_without_and_with_the_hole_e": [-1.6, -0.94], "correction_for_the_hole's_images_already_included_eV": 2.88}}], "agreement_of_the_functionals": {"shifts_whose_sign_they_agree_on": 6, "shifts_whose_sign_they_disagree_on": 0, "other_shifts_within_0.1_eV_of_zero_in_one_or_more": 1, "their_mean_span": "0.07 eV, or 5% of the shifts' mean size"}, "clean_face's_top_atoms'_binding_energies_in_r²SCAN_eV": ["O bonded to H and 2 Al, 1.3 Å deep: 537.32", "O bonded to H and 2 Al, 2.4 Å deep: 537.54", "Al bonded to 5 O, 1.4 Å deep: 79.40", "Al bonded to 5 O, 3.2 Å deep: 79.84", "O bonded to H and Al, 0.0 Å deep: 536.31", "O bonded to H and Al, 0.5 Å deep: 537.19", "O bonded to H and 3 Al, 2.9 Å deep: 537.35", "Al bonded to 6 O, 2.8 Å deep: 79.67", "O bonded to 3 Al, 2.8 Å deep: 535.97", "O bonded to 3 Al, 2.8 Å deep: 536.76", "Al bonded to 4 O, 3.0 Å deep: 79.31", "O bonded to 2 Al, 2.5 Å deep: 535.84"], "structure": {"about": "In Å, with z along the outward normal. The atoms with lines are numbered, and the rest of the species and the slab's nearest atoms follow.", "cell_ang": [[10.363, 0.0, 0.0], [-0.074, 10.699, 0.0], [0.0, 0.0, 24.0]], "atoms": ["Hf1 0.00 0.00 0.00", "Br2 -2.69 0.34 0.20", "Br3 -0.12 -0.98 2.34", "O4 -0.64 1.65 -1.59", "Al5 -2.09 0.58 -2.27", "O6 3.36 -1.38 -2.86", "O7 -0.90 -0.82 -2.00", "Br 2.60 0.16 -0.25", "Br 0.36 2.31 1.24", "H 2.45 -1.75 -2.68", "H -0.92 2.51 -1.17", "Al 4.27 -2.55 -3.84", "Al 2.97 0.34 -3.17", "O -3.60 -0.38 -2.72", "Al -0.44 -2.61 -1.87", "O -3.13 2.08 -2.73", "Al 0.32 1.92 -3.18", "Al -0.01 -0.75 -3.78", "O -1.05 0.82 -4.02", "O 0.38 -2.12 -0.36", "H -0.85 4.16 0.07", "O 0.83 -2.22 -3.19", "H 0.64 -2.62 0.42", "Al -4.48 1.08 -3.25", "H 1.60 3.05 -1.48", "O 3.02 -3.65 -4.25", "O 1.25 0.39 -3.10", "O -1.88 -1.97 -4.26", "O -0.80 3.49 -3.61", "O -1.29 4.19 -0.78", "O 5.29 -1.52 -4.83", "O 1.73 2.89 -2.43", "O 3.22 0.57 -4.95"]}, "run_times": ["the ground state of a slab in VASP, in PBEsol and then r²SCAN and then HSE06, with its answer to a field (116 atoms): 1,402 s on 16 vCPUs (AMD EPYC).", "a core hole of a slab in VASP, in PBEsol and then r²SCAN and then HSE06, 7 runs (116 atoms): 431 to 910 s each on 16 vCPUs (AMD EPYC, Intel Xeon)."]}